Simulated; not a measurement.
{"formula": "Pd2HfGa", "space_group": "Fm-3m", "property": "relaxed structure and ground state", "method": {"name": "LAK", "program": "VASP 6.6.1", "in_general": "The crystal is relaxed with density functional theory in VASP, a plane-wave PAW code, using LAK, a meta-GGA functional, with spin. DFT starts from a learned potential's guess (PET-MAD or PET-OMat) where that lies near the starting structure, and from the starting structure too where the guess goes far. A few collinear magnetic orders are tried wherever a moment survives, and the relaxation keeps the starting symmetry unless such an order lowers it. All this is at 0 K, for perfectly ordered crystals, without zero-point energy, spin–orbit coupling, a Hubbard U or long-range dispersion forces. VASP gives the energies, forces and stresses, and our own optimiser moves the atoms and the cell, with the stress corrected for the finite cutoff."}, "values": {"volume_Å3_per_atom": 16.93, "density_g_per_cm3": 11.31, "formation_energy_eV_per_atom": -0.631, "band_gap_eV": 0.0, "magnetic_order": "none"}, "structure": {"cell": {"a": 6.47}, "sites": [["Pd", "8c", 0.25, 0.25, 0.25], ["Hf", "4a", 0, 0, 0], ["Ga", "4b", 0.5, 0.5, 0.5]], "relaxed_in": "LAK", "starting_structure": "a calculated one from the Alexandria database", "before_relaxation": {"space_group": "Fm-3m", "cell": {"a": 6.421}, "sites": [["Pd", "8c", 0.25, 0.25, 0.25], ["Hf", "4a", 0, 0, 0], ["Ga", "4b", 0.5, 0.5, 0.5]]}}, "notes_on_the_results": {"notes": ["Relaxed Pd₂HfGa: space group Fm-3m, 4 atoms in the primitive cell, 16.93 Å³ per atom, 11.31 g/cm³", "Neighbours: Pd has 4 Ga at 2.80 Å, 4 Hf at 2.80 Å and 6 Pd at 3.23 Å. Hf has 8 Pd at 2.80 Å and 6 Ga at 3.23 Å. Ga has 8 Pd at 2.80 Å and 6 Hf at 3.23 Å.", "Formation energy: −0.631 eV per atom, from fcc Pd (space group Fm-3m, ferromagnetic in LAK, unlike the real metal), hcp Hf (space group P6_3/mmc) and α-Ga (space group Cmce).", "Magnetism: no moments. No lower state came from starting with parallel spins.", "Band gap (LAK): none, so it is a metal. The density of states at the Fermi level, averaged over about 0.1 eV, is 0.52 per eV per atom."]}, "run_times": {"this_calculation": ["The learned potential PET-MAD, first guess at the structure, which DFT may not use (4 atoms): 13 s on 4 vCPUs (Intel Xeon).", "VASP, LAK single point, 3 runs (4 atoms, light settings): from 49 s (7×7×7 k-mesh) to 1.8 min (7×7×7 k-mesh, spin-polarised) on 4 vCPUs (AMD EPYC), summing to 4.0 min.", "The learned potential PET-OMat, finite-difference Hessian to precondition DFT's relaxation, 2 runs (4 atoms): 8 to 10 s each on 4 vCPUs (Intel Xeon).", "VASP, LAK relaxation (4 atoms, 7×7×7 k-mesh, 4 steps): 4.5 min on 4 vCPUs (AMD EPYC).", "VASP, LAK relaxation (4 atoms, 12×12×12 k-mesh, 3 steps): 4.7 min on 16 vCPUs (AMD EPYC).", "VASP, LAK single point with band energies (4 atoms, 9×9×9 k-mesh, bands at 72 k-points): 2.6 min on 4 vCPUs (AMD EPYC).", "Together these used 2.0 vCPU-hours."]}}